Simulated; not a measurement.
{"formula": "C14H12Cl2N2O", "space_group": "P-1", "property": "refractive index and optical absorption", "method": {"name": "r²SCAN+rVV10 by independent particles, moved to HSE06's gap, without excitons, local fields, phonons or spin–orbit coupling", "program": "dft", "known_error": "In our tests on three crystals of molecules or rare-gas atoms the refractive index was 6 to 9% too high, partly because their relaxed cells are denser than the measured ones."}, "notes": ["Local fields, which are strong in a molecule or a molecular ion, would lower the index most along its bonds, and can halve the birefringence, though they hardly changed a carbonate's.", "The onsets rest on HSE06's gap, which is too narrow in such crystals, and leave out excitons, which lower a real edge and so take back much of that error, or reverse it. In our two tests, that gap lay 0.3 and 0.4 eV above the measured edge of absorption.", "Coordinates of k are in the reciprocal axes of the conventional cell.", "The remaining notes are on the crystal's structure and ground state.", "In a crystal of molecules, the gap in r²SCAN+rVV10 was typically 35 to 45% narrower than by G₀W₀ in our tests."], "values": {"refractive_index_at_long_wavelengths": 1.88, "electronic_permittivity": 3.53, "refractive_index_at_589_nm": 1.98, "refractive_index_at_589_nm_by_polarisation": {"at 12° from a": 1.65, "at 41° from b": 2.07, "at 13° from c": 2.18}, "birefringence_at_long_wavelengths": 0.417, "birefringence_at_589_nm": 0.528, "abbe_number": 10, "onset_of_direct_absorption_at_1_per_μm_eV": 3.2, "onset_above_band_gap_eV": 0.06, "onset_of_direct_absorption_at_10_per_μm_eV": 3.26, "direct_absorption_at_589_nm_per_μm": 0, "efficiency_of_an_ideal_solar_cell_0.5_μm_thick_by_direct_absorption_percent": 2.8}, "structure": {"cell": {"a": 7.856, "b": 8.613, "c": 11.106, "alpha": 97.51, "beta": 105.1, "gamma": 112.99}, "sites": [["C", "2i", 0.0484, 0.3792, 0.2189], ["C", "2i", 0.044, 0.2658, 0.6336], ["C", "2i", 0.0588, 0.3251, 0.4285], ["C", "2i", 0.1206, 0.8298, 0.6381], ["C", "2i", 0.13, 0.8879, 0.4335], ["C", "2i", 0.1306, 0.7765, 0.8373], ["C", "2i", 0.1412, 0.4264, 0.3496], ["C", "2i", 0.1375, 0.3688, 0.5642], ["C", "2i", 0.1858, 0.151, 0.9425], ["C", "2i", 0.2116, 0.9371, 0.5655], ["C", "2i", 0.2355, 0.8225, 0.9767], ["C", "2i", 0.2633, 0.6903, 0.034], ["C", "2i", 0.3306, 0.9875, 0.0626], ["C", "2i", 0.4463, 0.2936, 0.1566], ["H", "2i", 0.0472, 0.0326, 0.9041], ["H", "2i", 0.1084, 0.4559, 0.1574], ["H", "2i", 0.0999, 0.3041, 0.7382], ["H", "2i", 0.1605, 0.2629, 0.9733], ["H", "2i", 0.2489, 0.1693, 0.8656], ["H", "2i", 0.2721, 0.4873, 0.6138], ["H", "2i", 0.347, 0.0548, 0.6161], ["H", "2i", 0.352, 0.7392, 0.1388], ["H", "2i", 0.3574, 0.3442, 0.194], ["H", "2i", 0.4305, -0.0012, 0.1552], ["H", "2i", 0.4587, 0.6073, 0.8795], ["H", "2i", 0.5377, 0.2641, 0.2332], ["O", "2i", 0.2026, 0.5353, 0.979], ["N", "2i", 0.2118, 0.878, 0.7679], ["N", "2i", 0.3186, 0.1345, 0.0529], ["Cl", "2i", 0.247, 1.0177, 0.3449], ["Cl", "2i", 0.3621, 0.6137, 0.4197]], "relaxed_in": "r²SCAN+rVV10", "starting_structure": "a measured one from the Crystallography Open Database"}, "ground_state": {"method": "r²SCAN+rVV10", "program": "dft", "energy_above_hull_meV_per_atom": 305, "magnetic_order": "none"}, "notes_on_the_results": {"notes": ["Every transition is moved up by 0.69 eV, which makes the least direct gap 3.17 eV, as in HSE06. The band gap in HSE06 is 3.14 eV, and without phonons nothing is absorbed between the two.", "The transition across r²SCAN+rVV10's least direct gap, at the zone-boundary point k = (0.5, 0, 0), is forbidden or nearly so: its Kane energy 2|p|²/m is under 0.01 eV. The first transition at that point whose mean Kane energy is 1 eV or more lies 1.04 eV higher. But absorption is strong just above that gap, so the transition across the least direct gap doesn't describe the edge.", "Some polarisation reaches 1 per μm at 3.18 eV, and at 4.03 eV all of them do, a spread of 0.85 eV. The first polarisation lies at 15° from c and the last at 24° from a, 66° apart.", "Up to 10 eV, the mean ε₂, smoothed by 0.1 eV, has 5 peaks, of which the lowest in energy and the most prominent are 2.1 at 3.4 eV, 5.1 at 4.3 eV, 6.3 at 4.8 eV and 2.1 at 7.2 eV.", "Sunlight (AM1.5G) offers 1.2 mA/cm² above the band gap of 3.14 eV, of which a film 500 nm thick on a mirror, with no reflection at its front, absorbs 1.1. With only the radiative loss of a perfect absorber with that gap, a film's efficiency would be 2.8%.", "The remaining notes are on the crystal's structure and ground state.", "Its volume ends 6% smaller than in the measured structure from which it began. The calculation leaves out thermal and zero-point expansion."]}, "run_times": {"this_property": ["HSE06 single point with band energies (62 atoms, 18 k-points, bands at 6 k-points): 33 s on 32 vCPUs (Intel Xeon).", "r²SCAN+rVV10 single point with independent-particle optics (62 atoms, 36 k-points, 252 bands, k·p interpolation between the k-points): 34 s on 16 vCPUs (AMD EPYC).", "r²SCAN+rVV10 single point with independent-particle optics (62 atoms, 36 k-points, 1 k-point for the optics, 81 empty bands): 25 s on 16 vCPUs (AMD EPYC).", "Together these used 33 vCPU-minutes."]}}